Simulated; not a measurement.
{"material": "amorphous Bi₅₆Ta₄₄ oxide", "nominal_atomic_percent": {"Bi": 19.05, "O": 65.99, "Ta": 14.97}, "how_its_cells_were_made": "The learned potential PET-MAD-S 1.6 cooled 6 melts of about 100 atoms (starting temperature 4200 to 4500 K) at 91 to 99 K/ps, with its pressure corrected to DFT's, to 45% of their starting temperature, and then to 300 K in a few ps. VASP, in r²SCAN+rVV10 without spin, then relaxed each glass's atoms and volume at 0 K. Springs kept the hot anions from pairing. So fast a quench leaves more disorder than a real glass has, and the composition may really crystallise or unmix.", "cell": "Number 1 of 6. One cell's values scatter about the glass's.", "atoms_in_the_cell": {"Bi": 19, "O": 66, "Ta": 15}, "structure": {"method": "A learned potential's quench, last relaxed in r²SCAN+rVV10 by our DFT code.", "cubic_cell_side_angstrom": 11.601, "positions_angstrom": {"Bi": [[6.75, 9.23, 8.49], [0.05, 2.25, 3.06], [2.96, 4.16, 2.64], [5.64, 9.49, 5.28], [6.74, 6.16, 6.43], [11.15, 6.74, 6.44], [9.67, 7.07, 1.54], [4.89, 9.11, 1.89], [2.06, 5.21, 9.1], [10.04, 8.83, 9.98], [5.27, 4.37, 9.77], [5.74, 2.04, 1.5], [7.63, 2.23, 9.92], [10.35, 10.83, 7.15], [4.52, 0.75, 7.49], [2.34, 9.11, 6.16], [2.32, 2.16, 11.3], [8.98, 3.15, 6.56], [1.6, 10.67, 1.81]], "O": [[5.21, 0.06, 0.55], [8.84, 9.67, 8.4], [7.91, 7.18, 9.41], [6.38, 3.22, 11.41], [9.43, 10.53, 4.81], [7.0, 1.92, 3.78], [9.6, 7.61, 3.57], [1.01, 3.47, 1.26], [6.39, 9.15, 0.24], [2.51, 6.18, 1.61], [8.55, 1.13, 5.93], [6.84, 10.72, 3.97], [10.74, 5.24, 1.8], [9.38, 0.8, 2.87], [4.14, 7.44, 5.99], [6.62, 11.33, 9.62], [9.61, 1.65, 8.42], [1.78, 1.15, 2.5], [2.33, 0.01, 9.9], [0.85, 3.53, 10.28], [3.91, 5.33, 7.87], [3.31, 3.54, 9.88], [5.27, 6.97, 1.92], [3.23, 6.46, 10.44], [5.71, 1.9, 6.2], [3.38, 11.02, 3.1], [11.21, 10.42, 9.26], [7.03, 8.34, 6.53], [4.2, 2.12, 3.78], [3.34, 8.78, 0.56], [0.74, 2.08, 7.92], [1.02, 1.0, 4.93], [9.8, 5.57, 10.81], [9.82, 9.78, 2.21], [1.7, 4.47, 6.59], [1.29, 8.68, 10.36], [3.74, 11.2, 5.64], [0.47, 10.23, 3.53], [7.91, 4.25, 9.1], [4.52, 4.55, 5.33], [2.42, 5.89, 4.28], [8.78, 5.84, 7.0], [5.78, 2.53, 8.85], [10.62, 7.06, 8.54], [3.12, 9.42, 8.15], [11.27, 0.3, 0.81], [8.85, 10.36, 11.28], [6.7, 6.8, 4.39], [10.19, 2.95, 10.94], [7.25, 4.17, 5.25], [0.44, 7.73, 4.36], [7.8, 0.67, 0.81], [10.87, 2.98, 5.59], [0.78, 8.02, 1.55], [5.64, 4.17, 2.89], [3.09, 8.5, 3.37], [1.01, 10.53, 7.26], [0.74, 5.98, 11.16], [5.99, 10.69, 7.0], [7.97, 5.84, 1.82], [2.96, 1.96, 6.15], [10.57, 4.31, 8.33], [1.68, 7.06, 6.89], [1.5, 3.34, 4.13], [3.84, 2.95, 0.95], [10.73, 8.85, 6.11]], "Ta": [[3.25, 5.8, 6.12], [6.78, 10.91, 11.41], [1.18, 2.71, 6.13], [10.57, 9.18, 4.07], [6.43, 5.88, 2.81], [8.14, 0.42, 4.26], [9.06, 5.82, 9.02], [11.24, 4.53, 0.11], [10.97, 2.73, 9.14], [2.9, 0.81, 4.33], [5.73, 3.08, 4.8], [1.64, 10.15, 9.11], [1.8, 7.29, 3.09], [2.12, 7.41, 11.6], [9.59, 11.33, 1.22]]}}, "density": {"method": "The volume that VASP's r²SCAN+rVV10 gave after the learned potential's quench.", "known_error": "It was 4% from the measured density (root mean square) in 45 oxide glasses and dense films.", "g_per_cm3": 8.23}, "thermal_conductivity": {"method": "Calculated by the harmonic theory of Allen and Feldman, in r²SCAN+rVV10 without spin, by our plane-wave PAW DFT code. That relaxed the cell's atoms again at its volume, to 0.003 eV/Å, and found its force constants by perturbation theory, at 500 eV and Γ. They were interpolated to 4×4×4 wavevectors, with the long-ranged forces of the Born charges. A mode's diffusivity sums its couplings to the others by the heat flux, and we gave that sum's delta function a Gaussian's standard deviation of 0.92 meV, which is four spacings of the lower half of the modes. The modes have Bose–Einstein statistics, and the structure is frozen at every temperature. Anharmonicity, the long free paths of sound waves, any electrons' heat and a film's interfaces are left out.", "known_error": "It usually reads low, and it failed its check on films. For about 55 bulk oxide glasses at room temperature, it gave a median 0.8 of the measured value, and 0.65 to 1.1 for eight in ten. About a quarter of those were measured as diffusivities, which we multiplied by our own heat capacities. For 19 oxide and nitride films the median was 0.8 too, but that range was 0.5 to 1.6, and it predicted the changes between one laboratory's films no better than assuming none. In–Zn and In–Ga–Zn oxides read 0.45 to 0.75, and no oxide of Hf or Zr could be checked. Other temperatures are nearly unchecked, and the cold values can be much lower still, as Si₃N₄'s was at 100 K.", "at_300_k_w_per_m_k": 0.567, "along_x_y_and_z_at_300_k_w_per_m_k": [0.577, 0.564, 0.56], "by_temperature_w_per_m_k": {"100 K": 0.304, "150 K": 0.403, "200 K": 0.476, "250 K": 0.529, "300 K": 0.567, "400 K": 0.615, "500 K": 0.641, "600 K": 0.657}}, "dielectric_response": {"method": "Perturbation theory in r²SCAN+rVV10 by our DFT code, on a shifted 2×2×2 mesh, with the ions' part from the harmonic modes at Γ. One soft mode can dominate that part in a cell.", "known_error": "These weren't themselves checked against measurements. In 356 oxide cells both constants were a median 2% above those of a method in VASP, whose static constant erred by about 25% against measured oxides. That one was 1.6 to 1.8 times too high for five of nine films with much La or Zr, and only 0.4 to 0.6 of the four highest measured constants, those of Nb₂O₅, SrTa₂O₆, LaLuO₃ and a bismuth borate.", "electronic_dielectric_constant": 4.74, "static_dielectric_constant": 30.2, "mean_born_charges_e": {"Bi": 4.31, "O": -2.56, "Ta": 5.81}}, "run_times": ["r²SCAN+rVV10 relaxation, perturbation theory with a field and Allen–Feldman sums in our DFT code (100 atoms): 707 s on 16 vCPUs (AMD EPYC)."]}